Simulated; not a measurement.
{"formula": "Sc2AgAu2", "space_group": "P4/mbm", "property": "Bader charges", "method": {"name": "r²SCAN, with Bader's analysis of the density", "program": "our DFT code", "known_error": "In our tests on over 100 crystals, our DFT code's and VASP's mean charges of an element differed by 0.01 e in the median, and by about 0.3 e at most, in perchlorates, where our DFT code's match a calculation with all the electrons."}, "notes": ["A Bader charge is not an oxidation state: in a salt it's usually smaller, and in an alloy it also counts how the atoms share the space.", "Our own script averages the atoms' charges, and gives any maximum of the density on a bond between two like atoms of a non-metal or metalloid to those atoms.", "Electrons between the atoms, as in an electride, count as an atom's unless the density has a maximum there.", "The values leave out spin–orbit coupling."], "values": {"mean_charges_e": {"Sc": 1.67, "Ag": -0.36, "Au": -1.49}, "mean_basin_volumes_Å3": {"Sc": 11.1, "Ag": 23.4, "Au": 26.5}}, "structure": {"cell": {"a": 7.608, "c": 3.405}, "sites": [["Sc", "4g", 0.1648, 0.6648, 0], ["Ag", "2b", 0, 0, 0.5], ["Au", "4h", 0.3661, 0.8661, 0.5]], "relaxed_in": "r²SCAN", "starting_structure": "a calculated one from the Alexandria database"}, "ground_state": {"method": "r²SCAN", "program": "our DFT code", "energy_above_hull_meV_per_atom": 47, "magnetic_order": "none"}, "run_times": {"this_property": ["Our DFT code, r²SCAN single point with Bader charges (10 atoms, 448 k-points): 31 s on 4 vCPUs (AMD EPYC)."]}}